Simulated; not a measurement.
{"material": "amorphous SiO₂/largely crystalline HfO₂ with an oxide layer of 75% Li and 25% Y", "family": "dipole layers between amorphous silica and largely crystalline hafnia", "design": {"dopant": "Y", "codopant": "Li", "share": 75}, "added_cations_1e14_per_cm2": {"Li": 5.44, "Y": 1.81}, "method": "Learned potentials made this structure. NEP89 quenched the two films, and PET-MAD relaxed them, and then, with every mass set to 25 u, melted the middle of the stack at 5000 K, held it at 3200 K for 4.5 ps, cooled it to 1400 K in 9 ps and then to 100 K, and relaxed it. r²SCAN at 500 eV (PAW, Γ point, dipole correction) then relaxed it for up to 12 steps, towards 0.12 eV/Å. Atoms tagged 0 stayed where the potentials put them, and those tagged 2 moved as one body. The undoped stacks' and crystalline oxides' values were calculated beforehand in the DFT code, with the same PAW files. A threshold shift is the vacuum step of a blank, which is the same stack with a layer of HfO₂, less this stack's.", "check_against_measurements": "This method missed its check: for six elements, differences between mean shifts were 0.32 V off, where 0.25 was allowed and predicting no change gives 0.44. That supports a large change's direction, and not its size. The other quantities are unchecked. No measured shift was compared for Li. Measured with Y alone, in other stacks: −0.14 V for 0.1 nm of its oxide, and −0.22 V for 0.7 nm (Zheng et al., IEEE Transactions on Electron Devices, 2022).", "limits": "There is no silicon channel, gate metal or fixed charge, and the layer was put at the interface by hand. The potentials have no explicit long-range electrostatics. PET-MAD's energies favour large dipoles more than r²SCAN's do, so it probably exaggerates differences between layers. The slab's free faces can set its gap. The melt's height is fixed by an assumed volume for each oxide, which the added thickness mostly repeats.", "note": "This is one small glass. Its step scatters from glass to glass by 0.6 to 1.2 V, depending on the layer, so only the mean of many is a prediction. A state's shares are as the DFT code divides it among the atoms, and another division would give other shares.", "zero_of_the_shifts": "The blank only adds HfO₂ to HfO₂, which should shift nothing, yet its vacuum step lies 0.26 ± 0.05 V from that of the stack with no layer, for an unknown cause. So the zero of these shifts is unsure by about that much, and those from the blank were mostly more negative than the measured ones.", "threshold_shift_of_all_cells_V": {"mean": -0.751, "standard_error": 0.082, "cells": 127, "mean_from_the_stack_with_no_layer": -0.49}, "r2SCAN": {"vacuum_step_hafnia_less_silica_eV": 0.532, "slab_gap_eV": 4.478, "highest_filled_state_shares": {"Si": 0.0, "O": 0.95, "Hf": 0.04, "Li": 0.0, "Y": 0.0}, "lowest_empty_state_shares": {"Si": 0.06, "O": 0.53, "Hf": 0.35, "Li": 0.04, "Y": 0.01}, "threshold_shift_V": -0.929, "largest_force_left_eV_per_angstrom": 0.107, "dopants": {"Li": {"effective_coordination_number": 2.87, "oxygen_bond_angstrom": 1.958, "share_of_its_oxygens_on_Si": 0.73, "share_of_its_oxygens_on_Hf": 0.6}, "Y": {"effective_coordination_number": 5.02, "oxygen_bond_angstrom": 2.238, "share_of_its_oxygens_on_Si": 0.75, "share_of_its_oxygens_on_Hf": 0.5}}, "Si_O_Si_bridges": 39, "oxygens_on_one_Si": 18, "O_O_bonds": 0}, "structure_from_the_learned_potentials": {"cell_angstrom": [10.5, 10.5, 29.0], "elements": "Si O O Si Si Si Si O O Si Si O Si O O O O O O Si O O Si O O O O Si O Si O Si O O O O O O Si O O O Si O Si O Si Si O Si O Si Si O O Si O O O O O O O Si O Si O O O O O O O O O O Hf O O O O O O Hf Hf O Hf Hf Hf Hf O Hf O O Hf Hf Hf O O O O O O Hf Hf O O O O O O O Hf O O Hf O O O O O Hf O Hf O O O O O O O Hf O Hf O Hf Hf O O O Hf O Hf Hf O Li O O Y O Li Y Li O Li Li O Li", "tags": "11100111110010101000110110011010100010101011100001110010100110110111010111121121121111111211121121112122112111212211122121112212122112112111221111111111111111", "positions_angstrom": [[1.574, 5.958, 14.372], [4.86, 5.345, 10.094], [2.732, 8.672, 11.64], [3.596, 3.694, 6.702], [5.059, 10.08, 8.522], [9.431, 3.958, 12.07], [7.3, 5.432, 13.372], [4.756, 10.232, 12.356], [0.989, 0.168, 14.746], [1.653, 7.454, 11.599], [6.963, 6.134, 8.289], [6.933, 4.547, 8.58], [9.912, 9.442, 11.118], [4.485, 0.013, 5.311], [7.474, 1.27, 11.357], [4.47, 0.942, 7.825], [9.596, 2.79, 13.129], [0.477, 1.61, 7.969], [4.698, 9.013, 7.374], [1.615, 8.083, 7.16], [7.058, 4.149, 14.312], [10.287, 5.837, 9.413], [4.222, 6.594, 6.654], [0.439, 4.325, 11.556], [8.504, 3.563, 10.78], [10.227, 4.294, 7.311], [6.672, 10.283, 8.688], [4.231, 9.098, 11.314], [2.474, 1.643, 17.114], [5.058, 1.201, 6.308], [8.746, 5.318, 12.645], [3.952, 9.093, 5.91], [10.072, 10.425, 9.822], [4.401, 7.62, 5.374], [2.312, 8.982, 5.951], [0.42, 6.954, 7.088], [4.052, 2.782, 19.187], [8.428, 6.353, 7.586], [5.403, 4.085, 9.172], [5.656, 6.439, 7.397], [0.055, 10.296, 12.4], [4.059, 3.789, 8.249], [4.387, 0.992, 13.413], [10.326, 7.563, 16.827], [7.503, 2.395, 10.228], [4.502, 2.638, 5.858], [7.608, 0.792, 7.789], [0.862, 3.185, 7.786], [8.03, 2.126, 8.661], [5.816, 6.427, 10.86], [0.335, 8.098, 10.98], [0.942, 5.012, 10.181], [9.959, 5.845, 7.827], [2.048, 3.235, 6.686], [8.437, 8.992, 11.469], [10.395, 0.1, 8.222], [6.893, 6.892, 9.732], [1.39, 3.783, 9.212], [3.802, 5.15, 6.053], [4.289, 9.765, 9.868], [4.354, 7.898, 14.49], [8.996, 0.065, 7.36], [2.758, 4.884, 14.169], [3.92, 2.124, 17.657], [0.916, 9.347, 7.961], [10.123, 10.111, 14.034], [5.896, 2.841, 10.078], [5.187, 7.818, 11.403], [6.688, 1.162, 6.473], [2.035, 6.123, 10.732], [2.917, 7.122, 7.569], [6.218, 5.618, 12.192], [3.564, 7.524, 20.157], [1.331, 3.534, 19.142], [8.752, 0.455, 14.185], [6.756, 0.243, 23.689], [5.878, 7.689, 15.652], [6.52, 9.443, 14.799], [8.686, 6.019, 22.049], [8.691, 4.887, 16.701], [0.059, 5.555, 14.638], [9.95, 3.979, 21.307], [1.671, 4.242, 16.535], [6.727, 4.266, 16.439], [1.576, 7.285, 17.822], [7.816, 7.512, 16.76], [9.23, 6.906, 15.301], [5.144, 6.87, 19.012], [0.124, 2.36, 20.341], [5.283, 5.819, 22.558], [9.01, 7.471, 19.757], [5.635, 2.264, 20.693], [0.605, 8.772, 18.898], [3.596, 9.411, 22.517], [8.491, 1.34, 17.817], [10.354, 5.941, 20.716], [7.622, 7.597, 21.342], [4.01, 0.073, 19.764], [7.245, 2.214, 16.32], [4.542, 3.3, 16.653], [6.668, 4.821, 23.532], [5.169, 8.246, 17.486], [0.388, 7.52, 21.812], [5.516, 9.862, 22.498], [5.824, 10.185, 18.938], [6.511, 8.393, 19.662], [7.43, 2.686, 21.599], [6.142, 6.156, 20.761], [7.207, 10.186, 17.297], [3.349, 6.042, 17.987], [2.007, 2.482, 21.433], [8.852, 10.29, 19.293], [2.76, 0.554, 21.261], [6.081, 7.89, 22.669], [6.296, 5.331, 18.129], [8.939, 8.738, 17.943], [6.625, 1.709, 18.98], [6.401, 0.275, 20.881], [4.642, 4.106, 21.535], [3.969, 0.314, 14.849], [3.529, 6.551, 23.06], [2.818, 4.001, 20.478], [5.365, 5.647, 15.712], [6.06, 0.605, 15.749], [8.564, 9.277, 21.96], [9.908, 0.811, 21.404], [2.291, 9.1, 16.994], [8.92, 2.406, 23.638], [10.078, 2.224, 16.704], [1.856, 5.645, 21.026], [4.476, 1.297, 22.085], [0.016, 3.994, 17.526], [2.132, 6.777, 15.722], [8.198, 0.935, 22.519], [4.832, 0.792, 17.358], [10.204, 9.395, 20.716], [8.322, 4.062, 22.734], [9.815, 10.284, 16.983], [1.216, 0.75, 19.519], [9.247, 2.851, 18.971], [2.479, 7.678, 21.816], [1.474, 9.609, 21.565], [1.19, 0.134, 17.625], [3.455, 5.036, 16.22], [3.254, 2.004, 12.983], [9.538, 2.144, 14.905], [0.304, 5.854, 18.702], [9.863, 8.53, 14.326], [7.204, 10.128, 12.717], [1.618, 7.118, 13.2], [2.349, 1.561, 15.094], [2.604, 8.91, 14.833], [7.573, 2.447, 13.409], [7.4, 6.78, 14.286], [8.06, 6.019, 18.161], [3.392, 3.814, 12.821], [5.915, 1.478, 13.802], [0.61, 1.693, 12.484]]}, "structure_after_r2SCAN": {"cell_angstrom": [10.5, 10.5, 29.0], "elements": "Si O O Si Si Si Si O O Si Si O Si O O O O O O Si O O Si O O O O Si O Si O Si O O O O O O Si O O O Si O Si O Si Si O Si O Si Si O O Si O O O O O O O Si O Si O O O O O O O O O O Hf O O O O O O Hf Hf O Hf Hf Hf Hf O Hf O O Hf Hf Hf O O O O O O Hf Hf O O O O O O O Hf O O Hf O O O O O Hf O Hf O O O O O O O Hf O Hf O Hf Hf O O O Hf O Hf Hf O Li O O Y O Li Y Li O Li Li O Li", "tags": "11100111110010101000110110011010100010101011100001110010100110110111010111121121121111111211121121112122112111212211122121112212122112112111221111111111111111", "positions_angstrom": [[1.497, 5.937, 14.353], [4.844, 5.357, 10.059], [2.705, 8.651, 11.626], [3.596, 3.694, 6.702], [5.059, 10.08, 8.522], [9.402, 3.945, 12.064], [7.249, 5.406, 13.347], [4.714, 10.224, 12.337], [0.915, 0.147, 14.738], [1.614, 7.448, 11.587], [6.963, 6.134, 8.289], [6.933, 4.547, 8.58], [9.877, 9.432, 11.106], [4.485, 0.013, 5.311], [7.446, 1.258, 11.355], [4.47, 0.942, 7.825], [9.571, 2.765, 13.107], [0.477, 1.61, 7.969], [4.698, 9.013, 7.374], [1.615, 8.083, 7.16], [6.994, 4.116, 14.272], [10.275, 5.829, 9.41], [4.222, 6.594, 6.654], [0.407, 4.327, 11.548], [8.488, 3.555, 10.765], [10.227, 4.294, 7.311], [6.672, 10.283, 8.688], [4.201, 9.086, 11.306], [2.372, 1.585, 17.099], [5.058, 1.201, 6.308], [8.698, 5.297, 12.626], [3.952, 9.093, 5.91], [10.074, 10.425, 9.816], [4.401, 7.62, 5.374], [2.312, 8.982, 5.951], [0.42, 6.954, 7.088], [3.928, 2.738, 19.163], [8.428, 6.353, 7.586], [5.403, 4.088, 9.17], [5.656, 6.439, 7.397], [0.011, 10.264, 12.397], [4.059, 3.789, 8.249], [4.333, 0.977, 13.397], [10.228, 7.533, 16.813], [7.489, 2.383, 10.23], [4.502, 2.638, 5.858], [7.608, 0.792, 7.789], [0.862, 3.185, 7.786], [8.03, 2.126, 8.661], [5.795, 6.428, 10.844], [0.304, 8.093, 10.954], [0.927, 5.006, 10.182], [9.959, 5.845, 7.827], [2.048, 3.235, 6.686], [8.388, 9.0, 11.412], [10.395, 0.1, 8.222], [6.886, 6.892, 9.727], [1.39, 3.783, 9.212], [3.802, 5.15, 6.053], [4.27, 9.742, 9.851], [4.266, 7.882, 14.45], [8.996, 0.065, 7.36], [2.675, 4.862, 14.147], [3.814, 2.082, 17.638], [0.916, 9.347, 7.961], [10.057, 10.077, 14.028], [5.887, 2.838, 10.065], [5.177, 7.82, 11.39], [6.688, 1.162, 6.473], [2.015, 6.121, 10.718], [2.917, 7.122, 7.569], [6.178, 5.592, 12.158], [3.42, 7.5, 20.109], [1.223, 3.501, 19.127], [8.689, 0.431, 14.158], [6.632, 0.206, 23.666], [5.786, 7.639, 15.615], [6.45, 9.403, 14.785], [8.562, 5.982, 22.026], [8.598, 4.86, 16.664], [-0.018, 5.536, 14.614], [9.826, 3.942, 21.285], [1.587, 4.191, 16.518], [6.642, 4.224, 16.402], [1.475, 7.257, 17.818], [7.716, 7.478, 16.731], [9.151, 6.868, 15.296], [5.028, 6.834, 18.985], [0.014, 2.323, 20.337], [5.16, 5.782, 22.536], [8.902, 7.457, 19.742], [5.512, 2.237, 20.675], [0.508, 8.746, 18.88], [3.473, 9.373, 22.494], [8.393, 1.311, 17.806], [10.232, 5.902, 20.702], [7.499, 7.56, 21.32], [3.899, 0.031, 19.75], [7.149, 2.18, 16.298], [4.432, 3.25, 16.629], [6.544, 4.783, 23.51], [5.068, 8.196, 17.437], [0.264, 7.483, 21.79], [5.392, 9.824, 22.476], [5.716, 10.157, 18.927], [6.39, 8.35, 19.636], [7.306, 2.648, 21.576], [6.002, 6.121, 20.728], [7.108, 10.153, 17.286], [3.25, 5.995, 17.964], [1.884, 2.445, 21.411], [8.734, 10.259, 19.271], [2.636, 0.517, 21.239], [5.958, 7.853, 22.646], [6.187, 5.3, 18.086], [8.821, 8.701, 17.924], [6.522, 1.684, 18.971], [6.278, 0.238, 20.859], [4.518, 4.069, 21.513], [3.892, 0.296, 14.823], [3.406, 6.514, 23.038], [2.7, 3.967, 20.463], [5.276, 5.598, 15.664], [5.97, 0.559, 15.741], [8.441, 9.239, 21.937], [9.785, 0.774, 21.381], [2.183, 9.053, 16.97], [8.797, 2.369, 23.616], [9.98, 2.188, 16.688], [1.733, 5.608, 21.004], [4.353, 1.26, 22.062], [-0.063, 3.952, 17.516], [2.042, 6.747, 15.706], [8.074, 0.898, 22.497], [4.739, 0.759, 17.35], [10.083, 9.356, 20.7], [8.199, 4.025, 22.711], [9.716, 10.239, 16.97], [1.1, 0.724, 19.5], [9.15, 2.814, 18.952], [2.356, 7.641, 21.794], [1.351, 9.572, 21.542], [1.085, 0.081, 17.622], [3.367, 4.996, 16.2], [3.208, 1.986, 12.94], [9.47, 2.114, 14.892], [0.188, 5.824, 18.675], [9.796, 8.498, 14.306], [7.154, 10.086, 12.717], [1.55, 7.1, 13.178], [2.256, 1.537, 15.107], [2.519, 8.886, 14.821], [7.514, 2.408, 13.379], [7.327, 6.754, 14.253], [7.95, 5.982, 18.116], [3.317, 3.796, 12.807], [5.861, 1.445, 13.792], [0.564, 1.647, 12.494]]}, "run_times": ["melt and quench of 2 cells with the learned potential PET-MAD, 64 runs (158 atoms): 1,985 to 5,179 s each on 4 vCPUs (AMD EPYC, Intel Xeon).", "r²SCAN relaxation, 127 runs (158 atoms): 90 to 595 s each on 16 vCPUs (AMD EPYC, Intel Xeon).", "HSE06 single point, 4 runs (158 atoms): 403 to 1,016 s each on 16 vCPUs (AMD EPYC, Intel Xeon)."]}